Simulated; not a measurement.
{"formula": "MnFeIrGe", "space_group": "Pmn2_1", "property": "orbital make-up of the electronic states", "method": {"name": "r²SCAN, with Löwdin's projections of the states", "program": "our DFT code", "known_error": "In our tests on 61 crystals, our DFT code and VASP agreed within 0.05 eV on a centre and 1 point on a share nine times in ten, but another choice of orbitals often changes a share by 10 to 60% of itself, and typically moves a centre by 0.1 eV, or by 0.3 for an early metal's d and 0.7 for a metal's p."}, "notes": ["Our DFT code projects the states on free atoms' orbitals, made orthogonal by Löwdin's method, and our own script averages over energy, so counts and shares are approximate.", "A shell's centre is the mean energy of the middle 80% of its filled states, over all its element's atoms, and its marks are the means around their 10% and 90% points. Its count includes its share of the bonds, so a formally empty shell has one too.", "Energies are from the Fermi level, and states are counted down to −12 eV, or −17 for Ge 4s and Ge 4p. A shell may have gaps between its marks, so its centre is a mean and needn't be a level. Weight in a distant band can pull a mark far out, and the centre too.", "Densities of states are of both spins, and are converged to about 5%, except beside narrow peaks and in dips. Those at the Fermi level are averaged over about 0.1 eV, so beside a steep edge they take in its tail.", "The rest of the states lies in shells that aren't named, such as most elements' outer s, or in no orbital, as between the atoms. Most metals' empty p shells aren't projected on, so their neighbours' counts and shares take in part of that weight.", "These states are calculated without spin–orbit coupling, which would split Ir 5d.", "The remaining notes are on the crystal's structure and ground state.", "r²SCAN puts the magnetic metals Cr, Fe and Co too low in energy beside many of their compounds, so one that has been made can seem unstable, most of all where that element is among its competing phases.", "r²SCAN can give a metal moments that are too large, or that the real one lacks, and can choose the wrong order."], "values": {"filled_shells": {"Mn 3d": {"electrons_per_atom": 5.7, "centre_eV": -2.86, "lower_mark_eV": -5.1, "upper_mark_eV": -1.0}, "Fe 3d": {"electrons_per_atom": 6.9, "centre_eV": -2.31, "lower_mark_eV": -4.7, "upper_mark_eV": -0.6}, "Ir 5d": {"electrons_per_atom": 8.2, "centre_eV": -3.68, "lower_mark_eV": -6.0, "upper_mark_eV": -1.3}, "Ge 4s": {"electrons_per_atom": 1.4, "centre_eV": -10.35, "lower_mark_eV": -11.7, "upper_mark_eV": -4.6}, "Ge 4p": {"electrons_per_atom": 3.2, "centre_eV": -5.0, "lower_mark_eV": -7.2, "upper_mark_eV": -1.5}}, "states_at_the_fermi_level_per_eV_per_atom": 0.5, "mean_states_per_eV_per_atom_in_ranges_from_the_fermi_level": {"−1.5 to 0 eV": 0.77, "−0.3 to 0 eV": 0.42, "0 to 0.3 eV": 0.48, "0 to 1.5 eV": 0.5}, "shares_at_the_fermi_level_percent": {"Fe 3d": 37, "Ir 5d": 22, "Mn 3d": 18, "Ge 4p": 12, "Ge 4s": 1, "the rest": 9}, "states_at_the_fermi_level_per_eV_per_atom_of_its_element": {"Mn 3d": 0.37, "Fe 3d": 0.74, "Ir 5d": 0.45, "Ge 4s": 0.023, "Ge 4p": 0.24}}, "structure": {"cell": {"a": 4.093, "b": 4.14, "c": 6.26}, "sites": [["Mn", "2a", 0, 0.2349, 0], ["Fe", "2a", 0, 0.7364, 0.2471], ["Ir", "2a", 0, 0.7392, 0.7504], ["Ge", "2a", 0, 0.2498, 0.5005]], "relaxed_in": "r²SCAN", "starting_structure": "a calculated one from the Open Quantum Materials Database"}, "ground_state": {"method": "r²SCAN", "program": "our DFT code", "energy_above_hull_meV_per_atom": 128, "magnetic_order": "antiferromagnetic"}, "notes_on_the_results": {"notes": ["Within 1.5 eV of the Fermi level the density of states, per eV and atom and averaged over about 0.1 eV, is highest (1.20) at −0.90 eV. It stays above half of that from −1.33 to −0.38 eV. Within 1.5 eV of the Fermi level it is lowest (0.36) at +1.40 eV.", "The remaining notes are on the crystal's structure and ground state.", "The crystal's relaxation began in space group F-43m with 4 atoms in the primitive cell, and didn't keep that symmetry."]}, "run_times": {"this_property": ["Our DFT code, r²SCAN single point with density of states (16 atoms, 270 k-points, 1,408-point k-mesh for the density of states, spin-polarised): 2.1 min on 16 vCPUs (AMD EPYC)."]}}